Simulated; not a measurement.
{"formula": "C9H12Cl2CuN4", "space_group": "P-1", "property": "relaxed structure and formation energy", "method": {"name": "r²SCAN+rVV10", "program": "dft", "known_error": "On molecular and organic crystals with hydrogen in our tests, none with a Hubbard U, it put 14 formation energies 0.1 eV per atom below their measured enthalpies, and made volumes 5% too small, on average. Its competing phases and elements may have used any of our builds. Put on one zero, their energies agreed within 0.13 meV per atom in nine of ten, but about one magnetic run in fifty ended in another state."}, "notes": ["DFT took every step of the relaxation. No distortion of lower symmetry was looked for, except any that an order of spins or orbitals brings, so the crystal may be unstable against one.", "The hull is built from a list of measured and predicted phases of these elements, in the same method. Most of those were relaxed by a learned potential and then loosely by DFT, which in a few left the potential's cell as it was.", "In our tests the cohesive energies of 22 transition metals missed by 0.4 eV per atom on average, and a compound carries its elements' errors in proportion.", "The formation energy leaves out zero-point energy, which matters with so much hydrogen, and in our tests those of compounds rich in N–H bonds lay 0.06 to 0.19 eV per atom below their measured enthalpies.", "The cohesive energy is relative to free atoms, and not to free molecules.", "An organic compound can lie far above the hull and still keep, since its bonds change only over high barriers.", "The groups are judged by their atoms' distances, and leave out bonds to metals.", "A label such as C1 counts that element's sites, in the structure's order.", "The formation energy is relative to fcc Cu, graphite, N₂ molecules, H₂ molecules and Cl₂ molecules.", "Our list of phases has no other structure of this formula, so none was compared.", "r²SCAN binds monovalent Cu in halides too weakly against divalent Cu and the metal, by 0.3 to 0.5 eV for each Cu atom in our tests against measurement. So it makes the real CuCl, CuBr and CuI unstable, and halides with less Cu too stable.", "Without a U, the gap in r²SCAN+rVV10 of a compound with moments on an open d shell can be several times too narrow.", "r²SCAN+rVV10 can choose the wrong magnetic order, or give one to a crystal that really has none."], "caution": "Some of these results are doubtful; see the notes after them.", "values": {"formation_energy_eV_per_atom": -0.143, "energy_above_hull_meV_per_atom": 232, "cohesive_energy_eV_per_atom": 4.55, "band_gap_eV": 1.47, "gap_is_direct": false, "least_direct_gap_eV": 1.75, "density_g_per_cm3": 1.82, "volume_Å3_per_atom": 10.11, "magnetic_order": "ferromagnetic", "kind_of_order_is_decided_in_this_method": false, "net_moment_μB_per_formula_unit": 1.0, "covalent_groups_of_non_metals_per_formula_unit": {"C9H12N4": 1}, "dimensions_of_bonding": 0, "is_polar": false, "nearest_neighbours_Å": {"N–H": 1.03, "C–H": 1.08, "C–N": 1.33, "Cu–N": 1.94, "H–Cl": 2.15, "Cu–Cl": 2.21}, "neighbours": {"Cu": "2 N at 1.94 and 2.04 Å and 2 Cl at 2.21 and 2.25 Å [CuN₂Cl₂, with angles of 79 to 163°]", "C1, C8 and C9": "3 H at 1.09 Å and 1 C at 1.48 Å", "C2": "2 N at 1.33 and 1.39 Å and 1 C at 1.40 Å", "C3, C6 and C7": "1 N at 1.34 to 1.36 Å and 2 C at 1.38 to 1.48 Å", "C4 and C5": "1 H at 1.08 Å and 2 C at 1.38 to 1.41 Å (C–C–C 104 to 107°)", "N1 and N4": "1 C at 1.33 to 1.34 Å, 1 N at 1.34 to 1.37 Å (C–N–N 106°) and 1 Cu at 1.94 to 2.04 Å", "N2": "2 C at 1.36 and 1.39 Å and 1 N at 1.37 Å", "N3": "1 H at 1.03 Å, 1 N at 1.34 Å and 1 C at 1.35 Å (N–N–C 111°)", "H1, H2, H3, H5, H6, H7, H8, H9, H10, H11 and H12": "1 C at 1.08 to 1.09 Å", "H4": "1 N at 1.03 Å, facing 1 Cl at 2.15 Å (N–H···Cl 161°)", "Cl1": "1 Cu at 2.25 Å", "Cl2": "1 H at 2.15 Å (bonded to another atom) and 1 Cu at 2.21 Å"}, "lowest_mixture_of_other_formulas": [{"formula": "NH4Cl", "space_group": "P-43m", "share_of_atoms": 0.429, "formation_energy_eV_per_atom": -0.706, "structure_is_from": "the Materials Project"}, {"formula": "C", "share_of_atoms": 0.304}, {"formula": "NH3", "space_group": "P2_13", "share_of_atoms": 0.143, "formation_energy_eV_per_atom": -0.365, "structure_is_from": "the Materials Project"}, {"formula": "C3H6N6", "space_group": "P2_1/c", "share_of_atoms": 0.089, "formation_energy_eV_per_atom": -0.23}, {"formula": "Cu", "share_of_atoms": 0.036}], "energy_above_that_mixture_meV_per_atom": 232}, "structure": {"cell": {"a": 8.118, "b": 9.127, "c": 9.236, "alpha": 66.61, "beta": 64.41, "gamma": 78.57}, "sites": [["Cu", "2i", 0.1617, 0.3773, 0.1311], ["C", "2i", 0.0236, 0.951, 0.1985], ["C", "2i", 0.0592, 0.6789, 0.5187], ["C", "2i", 0.0918, 0.0709, 0.6197], ["C", "2i", 0.1997, 0.6244, 0.3949], ["C", "2i", 0.2431, 0.9845, 0.5463], ["C", "2i", 0.2687, 0.4868, 0.4909], ["C", "2i", 0.3054, 0.0633, 0.3676], ["C", "2i", 0.423, 0.3763, 0.4368], ["C", "2i", 0.4711, 0.0226, 0.2342], ["N", "2i", 0.0432, 0.584, 0.6765], ["N", "2i", 0.0672, 0.1944, 0.4867], ["N", "2i", 0.1689, 0.4656, 0.6578], ["N", "2i", 0.1962, 0.1912, 0.3314], ["H", "2i", -0.0143, 0.1499, 0.8333], ["H", "2i", -0.0211, 0.0604, 0.1177], ["H", "2i", 0.1673, 0.9623, 0.1678], ["H", "2i", 0.1992, 0.3914, 0.7614], ["H", "2i", 0.2467, 0.6729, 0.2572], ["H", "2i", 0.3011, 0.8776, 0.6155], ["H", "2i", 0.3742, 0.2606, 0.4665], ["H", "2i", 0.5117, 0.3546, 0.5052], ["H", "2i", 0.4484, 1.0706, 0.7049], ["H", "2i", 0.4378, 0.979, 0.1562], ["H", "2i", 0.5545, 0.1272, 0.1471], ["H", "2i", 0.4963, 0.5744, 0.7005], ["Cl", "2i", 0.1765, 0.6365, 0.9616], ["Cl", "2i", 0.3422, 0.2786, 0.9292]], "relaxed_in": "r²SCAN+rVV10", "before_relaxation": {"source": "a measured one from the Crystallography Open Database", "space_group": "P-1", "cell": {"a": 8.547, "b": 9.348, "c": 9.351, "alpha": 66.38, "beta": 62.88, "gamma": 78.06}, "sites": [["Cu", "2i", 0.1585, 0.3783, 0.1261], ["C", "2i", 0.0262, 0.945, 0.1992], ["C", "2i", 0.0573, 0.6776, 0.5193], ["C", "2i", 0.0881, 0.0787, 0.6172], ["C", "2i", 0.1967, 0.6259, 0.3952], ["C", "2i", 0.2341, 0.995, 0.5432], ["C", "2i", 0.2629, 0.4933, 0.4891], ["C", "2i", 0.2969, 0.0709, 0.3644], ["C", "2i", 0.4133, 0.3856, 0.433], ["C", "2i", 0.4575, 0.0306, 0.2294], ["N", "2i", 0.0387, 0.5848, 0.6764], ["N", "2i", 0.0662, 0.1992, 0.4852], ["N", "2i", 0.1637, 0.4714, 0.6559], ["N", "2i", 0.1919, 0.1958, 0.3289], ["H", "2i", 0.0429, 0.0607, 0.8553], ["H", "2i", 0.0779, 0.0457, 0.1433], ["H", "2i", 0.1176, 0.8653, 0.191], ["H", "2i", 0.1782, 0.3945, 0.7391], ["H", "2i", 0.236, 0.6703, 0.2766], ["H", "2i", 0.2824, 0.9048, 0.6008], ["H", "2i", 0.3936, 0.3398, 0.3674], ["H", "2i", 0.4235, 0.3046, 0.532], ["H", "2i", 0.4409, 0.9638, 0.7547], ["H", "2i", 0.4495, 0.9265, 0.2372], ["H", "2i", 0.4677, 0.1029, 0.1184], ["H", "2i", 0.4801, 0.5571, 0.6366], ["Cl", "2i", 0.1737, 0.6313, 0.958], ["Cl", "2i", 0.326, 0.2784, 0.924]]}}, "measured": ["The calculation began from the structure of COD 2229371 (Acta Crystallographica E, 2011, doi:10.1107/S1600536811004375)."], "notes_on_the_results": {"notes": ["Another state ties with parallel spins, which are shown by convention.", "The lowest orders that were compared lie within 1 meV per magnetic atom of each other, so in this method the crystal would order only below about 10 K, if at all, unless other pairs of spins couple more strongly.", "Its volume ends 7% smaller than in the measured structure from which it began. The calculation leaves out thermal and zero-point expansion.", "The strongest bonds, judged by their lengths, form separate CuC₉N₄H₁₂Cl₂ groups, and the shortest contact between those is H–Cl at 2.15 Å. Between atoms other than H it is N–Cl at 3.14 Å.", "Started from a learned potential's guess instead, DFT ends with 50 of the 56 atoms over 0.15 Å from the places that are given, by up to 1.98 Å for H, in a cell that is strained by up to 4%. That is 7 meV higher for all 56 atoms together.", "The magnetic order is undecided, since the lowest states are too close to rank with confidence.", "The gap depends on the order: in r²SCAN+rVV10 and on the same k-points, another state, with opposed spins and no net moment, has a gap that is 0.05 eV wider.", "The band gap runs from the top of the valence bands at a point near k = (0.4, 0.05, −0.24) in the majority spin to the bottom of the conduction bands at the zone-boundary point k = (0.5, 0.5, 0.5) in the other. The least direct gap within one spin lies at the zone-boundary point k = (0.5, 0, 0). Here k is in the reciprocal axes of the conventional cell."]}, "run_times": {"relaxation_and_ground_state": ["The learned potential PET-MAD, first guess at the structure, which DFT may not use (56 atoms): 44 s on 4 vCPUs (Intel Xeon).", "r²SCAN+rVV10 single point, 47 runs: from 7 s (56 atoms, 12 k-points, light settings) to 22 s (56 atoms, 3×3×3 k-mesh, spin-polarised) on 16 vCPUs, summing to 10 min.", "r²SCAN+rVV10 relaxation, 10 runs (spin-polarised): from 16 s (56 atoms, 18 k-points, 2 steps) to 1.7 min (56 atoms, 3×3×3 k-mesh, 21 steps) on 16 vCPUs (AMD EPYC), summing to 8.6 min.", "r²SCAN+rVV10 single point with band energies, 2 runs (56 atoms, 72 k-points, spin-polarised): 57 s (bands at 62 k-points) and 79 s (bands at 98 k-points) on 16 vCPUs (AMD EPYC).", "Together these used 5.6 vCPU-hours."]}}